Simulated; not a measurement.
{"formula": "AgMnSnSe4", "space_group": "Imma", "property": "lattice thermal conductivity", "of": {"temperature_K": 600}, "method": {"name": "the phonons' Boltzmann equation with three-phonon, four-phonon and isotope scattering but none by electrons or spins, and wave-like tunnelling between branches, on forces from r²SCAN", "program": "The DFT code, phono3py 4.13 and FourPhonon 1.3, with our own scripts for the force constants", "known_error": "In our tests near 300 K, some in PBEsol, crystals that were too anharmonic for this method or had imaginary modes came out at 0.3 to 4 times the measured value."}, "notes": ["The crystal is taken as perfectly ordered, and any mixing of its elements on one kind of site, as in a solid solution, would usually lower the conductivity, and greatly if their masses differ widely.", "An element's sites are numbered in the order in which the structure lists them.", "The supercells' electrons are smeared by 0.2 eV, which weakens any anomaly that comes from the Fermi surface.", "Wavevectors q are in the reciprocal axes of the conventional cell.", "The values leave out spin–orbit coupling.", "The remaining notes are on the crystal's structure and ground state.", "Without a U, r²SCAN can turn an insulating sulfide or selenide with moments into a metal, as r²SCAN did GaV₄S₈ in our tests, though most such metals had no gap in HSE06 either.", "r²SCAN can give a metal moments that are too large, or that the real one lacks, and can choose the wrong order."], "caution": "Some of these results are doubtful; see the notes after them.", "structure": {"cell": {"a": 7.796, "b": 8.001, "c": 10.918}, "sites": [["Ag", "4e", 0, 0.25, 0.6419], ["Mn", "4c", 0.25, 0.25, 0.25], ["Sn", "4a", 0, 0, 0], ["Se", "8h", 0, 0.0304, 0.2452], ["Se", "8i", 0.2399, 0.25, 0.0118]], "relaxed_in": "r²SCAN", "starting_structure": "a calculated one from the Alexandria database"}, "values": {"conductivity_W_per_m_K": null}, "ground_state": {"method": "r²SCAN", "program": "dft", "energy_above_hull_meV_per_atom": 10, "magnetic_order": "ferromagnetic"}, "notes_on_the_results": {"notes": ["The conductivity isn't settled, since in displacements as large as thermal motion's at 600 K the cubic forces are 32.4% of the harmonic ones, and we trust force constants of the lattice at rest only up to 30%. Its phonons' widths are on average 7.9% of their frequencies. The fitted force constants give no imaginary phonon.", "The solution itself came to 0.92 W/(m K), as a mean over directions. That and the figures below may be far off, and count as no values. In our tests, crystals that were too anharmonic mostly came out at 0.4 to 0.9 times their measured conductivities, but CuI at 4 times. The force constants were fitted to the forces in 100 randomly displaced supercells, without the long-range forces of Born charges, which need a gap.", "By direction, the solution came to 0.81 W/(m K) along a, 1.08 along b and 0.86 along c.", "The forces are those of the ferromagnetic state that was calculated, at 0 K. Heat that the spins carry is left out, and so is their scattering of phonons. That scattering would lower the lattice's part, above all where the spins are disordered. In r²SCAN the crystal has no gap, or one of under 0.1 eV. Heat that electrons carry, which is most of a good metal's, is left out, and so is their scattering of phonons. In our test, InAs, InSb and black phosphorus, whose calculated gaps are under 0.1 eV, came within 13% of their measured conductivities. Cu, TiC and θ-TaN came within 15% of the lattice's part in published calculations that have that scattering, but W was 4 times as high. Al was about 2 to 3.5 times as high as published even without it. TiN, HfN, TaC and NbC, which were checked for their high values, were 4 to 9 times as high as published lattice parts.", "The heat capacity is 1.69 MJ/(m³ K). In displacements as large as classical thermal motion's, the cubic forces are 32% of the harmonic ones. The strongest bonds set that figure, which says little of a loosely held atom. Over all the modes, most of which carry little heat, the phonons' widths are on average 7.9% of their frequencies. Four-phonon collisions make 18% of the scattering of those that carry the heat.", "Half of the heat is carried by phonons below 27 cm⁻¹, and nine tenths below 79, in a spectrum that reaches 232. Half is carried by free paths of over 21 nm, in modes that hold 0.39% of the heat capacity. Half is carried by phonons that are faster than 1.9 km/s, and half by those that live longer than 8.7 ps. These medians follow whichever modes still carry the heat, so more scattering can raise them.", "By frequency, in steps of 20 cm⁻¹ from zero, the shares of the heat are 30, 46, 8, 7, 3 and 2%, with 4% above 120. By branch, counted from the lowest at each wavevector, the first 6 carry 22, 33, 24, 1, 3 and 1%, and the other 36 together 16%.", "These are the 8 modes with the largest shares of the heat on this mesh of 630 wavevectors, each with its number of equivalent wavevectors, its frequency, speed and lifetime, and their joint share: branch 3 at q = (1/9, 0, 0), ×2, 17 cm⁻¹, 3.5 km/s, 36 ps, 3.5%; branch 3 at q = (0, 1/7, 0), ×2, 25 cm⁻¹, 4.0 km/s, 20 ps, 3.4%; branch 2 at q = (0, 1/7, 0), ×2, 13 cm⁻¹, 2.1 km/s, 65 ps, 3.1%; branch 3 at q = (0, 1/7, 1/5), ×4, 34 cm⁻¹, 3.8 km/s, 12 ps, 3.1%; branch 3 at q = (1/9, 0, 1/5), ×4, 29 cm⁻¹, 3.5 km/s, 13 ps, 2.9%; branch 3 at q = (1/9, 1/7, 1/5), ×8, 36 cm⁻¹, 3.3 km/s, 8.3 ps, 2.9%; branch 2 at q = (1/9, 1/7, 1/5), ×8, 20 cm⁻¹, 2.0 km/s, 22 ps, 2.8%; branch 1 at q = (1/9, 1/7, 0), ×4, 15 cm⁻¹, 2.2 km/s, 33 ps, 2.7%. The modes nearest Γ also stand for the longer waves that the mesh misses, so their shares, and those of the lowest frequencies, depend on the mesh. The four-phonon rates are sampled at random, so the lifetime and share of a mode that is scattered mostly that way can be far off.", "It would be 18% higher without four-phonon scattering, the same with one isotope of each element, and the same by relaxation times, which treat every collision as resisting the flow. Tunnelling between modes gives 22% of it, or 0.20 W/(m K), which is left out of the shares of the heat above. Our own correction for the longest sound waves, which phono3py's mesh samples poorly, gives 13% of the conductivity. In grains of 100 nm, whose walls scatter every phonon, it is 0.73 W/(m K), or 79% as much. That includes 0.20 W/(m K) of tunnelling, which was calculated again with the walls' scattering added to the modes' widths. Of the heat in those grains, tunnelling aside, half is carried below 32 cm⁻¹ and nine tenths below 91, and the lowest three branches carry 73%. With tunnelling, the conductivity within such a grain is 0.63 W/(m K) along a, 0.88 along b and 0.68 along c. Tunnelling isn't calculated again for the mean values without four-phonon scattering and with one isotope of each element, but is held at 0.20 W/(m K).", "By the fitted force constants, the lowest optical mode at Γ is 51 cm⁻¹, with 54% of its kinetic energy on Sn and 41% on Se (30% on Se2 and 11% on Se1); and the lowest mode of the waves that double the cell, at q = (1/2, 0, 1/2), is 26 cm⁻¹, moving the atoms mostly along b, with 46% of its kinetic energy on Se (28% on Se2 and 18% on Se1), 31% on Sn and 19% on Ag. Under 40 cm⁻¹ the fit can be off by tens of cm⁻¹, and can hide a weak instability. A mode can be low because its atoms are heavy, so these shares needn't show which atom is held most loosely.", "At 600 K its phonons are strongly damped. Heat then also shifts their frequencies, which is left out, and can change the value by a third or more.", "A separate calculation of its harmonic spectrum, by frozen waves, found no imaginary mode at its own wavevectors."]}, "run_times": {"this_property": ["Drawing of randomly displaced supercells: 2 s on 4 vCPUs (AMD EPYC).", "r²SCAN single point, 104 runs (spin-polarised): from 57 s (56 atoms, 12 k-points) to 2.7 min (70 atoms, 24 k-points) on 16 vCPUs, summing to 3.0 h.", "phono3py and FourPhonon, phonon Boltzmann transport with three-phonon scattering and randomly sampled four-phonon processes, after a fit of force constants to given forces (14 atoms, 630 three-phonon q-points): 5.2 min on 16 vCPUs (AMD EPYC).", "Together these used 49 vCPU-hours."]}}